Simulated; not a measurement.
{"formula": "PuOBr", "space_group": "P4/nmm", "property": "electric field gradients and quadrupole couplings", "method": {"name": "r²SCAN+U (U = 1 eV on Pu)", "program": "dft", "known_error": "In our tests on 74 crystals, none a known magnet or with a U, 83 quadrupole couplings lay typically 10% from the measured ones, but small ones can be far off, and in four salts with nearly degenerate d orbitals Fe's Mössbauer splittings were mostly 1.6 to 3 times too large."}, "notes": ["The gradients are for atoms at rest. Vzz is the tensor's principal value of largest size. A coupling is the size of eQVzz/h, for the isotope's tabulated quadrupole moment Q (Stone, IAEA, INDC(NDS)-0833, 2021).", "Spin–orbit coupling is left out, which can move the gradients at and beside Pu. In our tests it moved some heavy elements' by next to nothing, and Bi's in Bi₂Se₃ by over half.", "The gradients are those of the magnetic state, whose order, uneven filling of the orbitals or slight distortion can give a site a gradient or an asymmetry that the structure's symmetry forbids. Where it makes a site's atoms differ, the largest is given. An NQR line leaves out the hyperfine field of that order, which would split it.", "The remaining notes are on the crystal's structure and ground state.", "r²SCAN+U can choose the wrong magnetic order, or give one to a crystal that really has none."], "caution": "The crystal's structure or ground state is in some doubt; see the notes after the results.", "structure": {"origin_choice": 2, "cell": {"a": 3.982, "c": 8.322}, "sites": [["Pu", "2c", 0.25, 0.25, 0.1472], ["O", "2a", 0.75, 0.25, 0], ["Br", "2c", 0.25, 0.25, 0.6618]], "relaxed_in": "r²SCAN+U (U = 1 eV on Pu)", "starting_structure": "a measured one from the Crystallography Open Database"}, "values": {"sites": {"Pu": {"Vzz_1e21_V_per_m2": null}, "O": {"Vzz_1e21_V_per_m2": -0.96, "asymmetry": 0.05, "isotope": "17O", "quadrupole_coupling_size_MHz": 0.594, "highest_NQR_line_MHz": 0.178}, "Br": {"Vzz_1e21_V_per_m2": -5.92, "asymmetry": 0.25, "Vzz_axis": "at 64° to its shortest bond (to Pu)", "isotope": "79Br", "quadrupole_coupling_size_MHz": 44.2, "highest_NQR_line_MHz": 22.3}}}, "ground_state": {"method": "r²SCAN+U", "program": "dft", "energy_above_hull_meV_per_atom": 0, "magnetic_order": "ferromagnetic", "kind_of_order_is_decided_in_this_method": false}, "notes_on_the_results": {"notes": ["In 10²¹ V/m², Vzz comes out as −9.3 (asymmetry 0.04) at Pu. That isn't given as a value, since the f shell may be partly filled, and this calculation can't be relied on for which of its orbitals are filled.", "By Löwdin's projections, Br's p orbital along the axis of Vzz holds 1.81 electrons, and the two across it 1.76 each on average. These counts move charge from anions to cations, so they compare only between sites with like neighbours, and to about 0.03 electron. In our tests an imbalance of under 0.2 electron followed the gradient poorly.", "The remaining notes are on the crystal's structure and ground state.", "Its volume ends 8% larger and its cell's c ends 10% longer than in the measured structure from which it began, which is beyond the usual error.", "The ground state's moments on plutonium are the spins alone, without the orbital moments that spin–orbit coupling brings. The real moments on plutonium, and their order, may be quite different, or they may vanish.", "The magnetic order is undecided, since the lowest states are too close to rank with confidence.", "An order of the f orbitals shifts atoms by up to 0.05 Å, which is averaged out in the structure that is given.", "The electrons with a U may settle in several states, and this is the lowest that a search found in this cell."]}, "run_times": {"this_property": ["r²SCAN+U single point with electric field gradients (6 atoms, 320 k-points, spin-polarised): 1.7 min on 4 vCPUs (AMD EPYC).", "r²SCAN+U single point (6 atoms, 320 k-points, spin-polarised): 2.0 min on 4 vCPUs (AMD EPYC).", "Together these used 15 vCPU-minutes."]}}